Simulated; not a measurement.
{"formula": "Sc4CoRhCu2", "space_group": "R-3m", "property": "plasma frequency and Fermi velocity", "method": {"name": "r²SCAN", "program": "The DFT code and BoltzTraP2 26.3.1", "known_error": "In our tests on 28 metals, its plasma frequencies missed the measured ones by 13% in the median and were mostly too high, most of all in the magnets Fe and FeSn, at 1.7 and 2.6 times the measured."}, "notes": ["BoltzTraP2 interpolated the bands from 396 irreducible k-points. The sums over the Fermi surface are at 300 K, without spin–orbit coupling. The plasma frequency is Drude's, unscreened. All electrons are taken to have one mean free path λ, which isn't calculated. Correlations that make electrons heavier are left out.", "These are the figures of the magnetic order that is given, and can change much with that order.", "The remaining notes are on the crystal's structure and ground state.", "r²SCAN puts the magnetic metals Cr, Fe and Co too low in energy beside many of their compounds, so one that has been made can seem unstable, most of all where that element is among its competing phases.", "r²SCAN can give a metal moments that are too large, or that the real one lacks, and can choose the wrong order."], "caution": "The crystal's structure or ground state is in some doubt; see the notes after the results.", "structure": {"cell": {"a": 4.539, "c": 22.257}, "sites": [["Sc", "6c", 0, 0, 0.1238], ["Sc", "6c", 0, 0, 0.3739], ["Co", "3a", 0, 0, 0], ["Rh", "3b", 0, 0, 0.5], ["Cu", "6c", 0, 0, 0.2512]], "relaxed_in": "r²SCAN", "starting_structure": "a calculated one from the Alexandria database"}, "values": {"plasma_frequency_eV": 4.49, "rms_fermi_velocity_1e5_m_per_s": 4.62, "resistivity_times_mean_free_path_1e-16_ohm_m2": 12.1, "lowest_plasma_frequency_eV": 4.25, "highest_plasma_frequency_eV": 4.6, "resistivity_times_mean_free_path_along_best_axis_1e-16_ohm_m2": 11.3, "resistivity_times_mean_free_path_along_worst_axis_1e-16_ohm_m2": 13.9, "spin_polarisation_of_current_percent": 30}, "ground_state": {"method": "r²SCAN", "program": "dft", "energy_above_hull_meV_per_atom": 22, "magnetic_order": "ferromagnetic", "kind_of_order_is_decided_in_this_method": false}, "notes_on_the_results": {"notes": ["The plasma frequency is 4.60 eV in the ab plane and 4.25 along c, with a root mean square of 4.49.", "The resistivity times λ is 11.3 × 10⁻¹⁶ Ω m² in the ab plane and 13.9 along c, with a harmonic mean of 12.1.", "The mean plasma frequency is 3.62 eV for the majority spin and 2.66 eV for the minority spin, which add in squares. In these sums the two spins have 0.27 and 0.32 states per eV and atom, with root-mean-square velocities of 5.50 and 3.72 × 10⁵ m/s. With one relaxation time, the current's spin polarisation is 30%, in favour of the majority spin.", "The remaining notes are on the crystal's structure and ground state.", "The magnetic order is undecided, since the lowest states are too close to rank with confidence."]}, "run_times": {"this_property": ["r²SCAN single point with band energies, 5 runs (8 atoms, 1,600 k-points, spin-polarised): from 23 s (bands at 58 k-points) to 40 s (bands at 320 k-points) on 16 vCPUs (AMD EPYC), summing to 2.7 min.", "BoltzTraP2, band interpolation and Boltzmann transport, 3 runs (8 atoms, 10 bands): from 6 s (58 irreducible k-points) to 8 s (396 irreducible k-points) on 4 vCPUs (AMD EPYC), summing to 22 s.", "Together these used 45 vCPU-minutes."]}}